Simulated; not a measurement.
{"formula": "Ag2SnTeSe2", "space_group": "Cmc2_1", "property": "point defect", "of": {"defect": "Eu on Ag's site"}, "method": {"name": "HSE06 supercell at one k-point, with the atoms held where r²SCAN+rVV10 left them after a search in PBEsol, and corrected for its size", "program": "VASP 6.6.1, with our DFT code for the band gap and the permittivities, and pydefect 0.10.1 for the correction", "known_error": "Levels of a 4f shell weren't checked against measurement, but in r²SCAN Eu's lay 1.1 and 2.9 eV nearer the valence band, in two crystals, than an empirical model of spectra puts them."}, "notes": ["Where Eu has a partly filled d or f shell, its levels are less sure, since its structures and spins come from semilocal functionals, and a hybrid too can misplace such a shell. Spin–orbit coupling is left out, though it is strong in the f shell of Eu.", "Each charge's spin was set by Hund's rule. Only the nearest neighbours are listed, so longer bonds may be left out.", "The remaining notes are on the crystal's structure and ground state.", "The ground state's two gaps alone don't show whether spin–orbit coupling has inverted the bands.", "r²SCAN+rVV10 puts Cu's and Ag's filled d levels too high, so such a compound's gap is typically 0.6 to 1.1 eV too narrow, and can close."], "caution": "Some of these results are doubtful; see the notes after them.", "structure": {"cell": {"a": 12.781, "b": 7.557, "c": 7.246}, "sites": [["Ag", "8b", 0.1724, 0.1549, 0], ["Sn", "4a", 0, 0.3161, 0.4534], ["Te", "4a", 0, 0.3271, 0.8446], ["Se", "8b", 0.1682, 0.1672, 0.3611]], "relaxed_in": "r²SCAN+rVV10", "starting_structure": "a calculated one from the Alexandria database"}, "values": {"host_band_gap_eV": 0.75, "stable_charges": [1, 0], "further_charges_may_be_stable": true, "transition_levels": [{"charges": "+1/0", "above_valence_band_eV": null, "below_conduction_band_eV": null}]}, "ground_state": {"method": "r²SCAN+rVV10", "program": "our DFT code", "energy_above_hull_meV_per_atom": 61, "magnetic_order": "none"}, "notes_on_the_results": {"notes": ["Charges from +2 to 0 were calculated, in a supercell of 48 atoms whose images lie 10.5 Å apart. There, at one mean-value k-point, away from Γ, VASP relaxed ten defect structures with PBEsol, and then, with r²SCAN+rVV10, the best at each charge that the defect held. A relaxation stops, often at its first step in the second functional, once it is predicted to gain under 4 meV more in the first or 8 meV in the second, and that gain is counted. One that runs out of steps may have up to 50 meV left. The size correction (after Kumagai and Oba) uses a static permittivity of 10.7 to 12.9 by axis, from our DFT code's perturbation theory with r²SCAN. That functional gives this crystal a direct gap of only 0.27 eV, so the permittivity is a rough one, from a coarse k-mesh that avoids the points of high symmetry.", "VASP then ran HSE06 on two of the defect's structures and on the perfect cell, with the atoms held. Those are the states that were stable in r²SCAN or might become so, with any other spin that lay lowest in PBEsol but that neither of the two could hold, and the hybrid hasn't tested any other charge. The valence-band top is the perfect cell's highest level, moved by r²SCAN's step from its k-point to the true top, and the gap of 0.7 eV is HSE06's by our DFT code. These values leave out spin–orbit coupling, which narrows the ground state's gap by 0.09 eV.", "As the Fermi level rises through the gap, the defect's charge goes from +1 to 0. (+1/0) isn't settled: at a charge of 0, a further electron may well be held like the one before it, but this method can't show by how much. It isn't known whether the defect can turn negative.", "Counting from the valence-band top, the study from r²SCAN+rVV10's energies, in the same gap, has (+1/0) not settled.", "At a charge of +1, with seven unpaired electrons and 99% of the atoms' spin on one Eu, it has 4 Se at 2.84 to 3.20 Å, 1 Ag at 3.29 Å and 1 Te at 3.48 Å, where Ag had 3 Se at 2.63 Å and 1 Te at 2.80 Å (of which 1 Te is now 4.11 Å away), and lies 1.8 Å off the site.", "These further numbers aren't settled. By HSE06's own states, at +1 and 0, (+1/0) lies 0.34 eV inside the conduction band."]}, "run_times": {"this_property": ["Our DFT code, r²SCAN single point, 2 runs (12 atoms): 8 s (36 k-points) and 26 s (5×5×5 k-mesh) on 4 vCPUs.", "Our DFT code, r²SCAN single point with band energies, 3 runs (12 atoms, 72 k-points): from 17 s (bands at 4 k-points) to 1.8 min (bands at 76 k-points) on 4 vCPUs (Intel Xeon), summing to 2.4 min.", "Our DFT code, HSE06 single point with band energies, 2 runs (12 atoms, 60 k-points): 3.6 min (bands at 2 k-points) and 4.6 min (bands at 5 k-points) on 16 vCPUs (AMD EPYC).", "Our DFT code, HSE06 single point (12 atoms, 60 k-points): 3.1 min on 16 vCPUs (AMD EPYC).", "Our DFT code, r²SCAN single point with band energies (12 atoms, 64 k-points, bands at 4 k-points): 22 s on 4 vCPUs (AMD EPYC).", "Our DFT code, r²SCAN DFPT permittivity and Born charges with their ground state (12 atoms, 3×3×3 k-mesh): 4.0 min on 16 vCPUs (AMD EPYC).", "Our DFT code, r²SCAN DFPT Γ-point phonons with their ground state (12 atoms, 3×3×3 k-mesh): 17 min on 16 vCPUs (AMD EPYC).", "pydefect, finite-size charge corrections, 7 runs: 2 to 3 s each on 4 vCPUs (AMD EPYC), summing to 17 s.", "Its runs, timed or not, include those on the perfect crystal, and the semilocal search for the defect's structures."]}}